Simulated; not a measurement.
{"formula": "CaZn3O4", "space_group": "Amm2", "property": "Bader charges", "method": {"name": "r²SCAN, with Bader's analysis of the density", "program": "our DFT code", "known_error": "In our tests on over 100 crystals, our DFT code's and VASP's mean charges of an element differed by 0.01 e in the median, and by about 0.3 e at most, in perchlorates, where our DFT code's match a calculation with all the electrons."}, "notes": ["A Bader charge is not an oxidation state: in a salt it's usually smaller, and in an alloy it also counts how the atoms share the space.", "Our own script averages the atoms' charges, and gives any maximum of the density on a bond between two like atoms of a non-metal or metalloid to those atoms.", "The remaining notes are on the crystal's structure and ground state.", "The gap of an oxide of Zn, Cd, In or tetravalent Sn in r²SCAN is often half the real one."], "values": {"mean_charges_e": {"Ca": 1.55, "Zn": 1.25, "O": -1.32}, "mean_basin_volumes_Å3": {"Ca": 11.0, "Zn": 11.1, "O": 13.9}}, "structure": {"cell": {"a": 3.318, "b": 7.494, "c": 8.043}, "sites": [["Ca", "2a", 0, 0, 0], ["Zn", "2a", 0, 0, 0.3939], ["Zn", "4e", 0.5, 0.202, 0.6757], ["O", "2b", 0.5, 0, 0.2429], ["O", "2b", 0.5, 0, 0.8198], ["O", "4d", 0, 0.2042, 0.5461]], "relaxed_in": "r²SCAN", "starting_structure": "a calculated one from the Alexandria database"}, "ground_state": {"method": "r²SCAN", "program": "our DFT code", "energy_above_hull_meV_per_atom": 97, "magnetic_order": "none"}, "run_times": {"this_property": ["Our DFT code, r²SCAN single point with Bader charges (8 atoms, 400 k-points): 20 s on 4 vCPUs (AMD EPYC)."]}}